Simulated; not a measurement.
{"formula": "Mo2Rh9Pd", "space_group": "P4/mmm", "property": "Bader charges", "method": {"name": "r²SCAN, with Bader's analysis of the density", "program": "our DFT code", "known_error": "In our tests on over 100 crystals, our DFT code's and VASP's mean charges of an element differed by 0.01 e in the median, and by about 0.3 e at most, in perchlorates, where our DFT code's match a calculation with all the electrons."}, "notes": ["Sites are numbered by element in the order of the structure's list, and are given only where an element's atoms differ by 0.05 e or more.", "A Bader charge is not an oxidation state: in a salt it's usually smaller, and in an alloy it also counts how the atoms share the space.", "Our own script averages the atoms' charges, and gives any maximum of the density on a bond between two like atoms of a non-metal or metalloid to those atoms.", "Electrons between the atoms, as in an electride, count as an atom's unless the density has a maximum there."], "values": {"mean_charges_e": {"Mo": 1.06, "Rh": -0.22, "Pd": -0.13}, "charges_of_unlike_sites_e": {"Rh1": -0.04, "Rh2": -0.33, "Rh3": -0.3, "Rh4": -0.17}, "mean_basin_volumes_Å3": {"Mo": 12.3, "Rh": 14.4, "Pd": 14.5}}, "structure": {"cell": {"a": 3.834, "c": 11.465}, "sites": [["Mo", "2g", 0, 0, 0.3277], ["Rh", "1c", 0.5, 0.5, 0], ["Rh", "2e", 0, 0.5, 0.5], ["Rh", "2h", 0.5, 0.5, 0.3356], ["Rh", "4i", 0, 0.5, 0.173], ["Pd", "1a", 0, 0, 0]], "relaxed_in": "r²SCAN", "starting_structure": "a calculated one from the Alexandria database"}, "ground_state": {"method": "r²SCAN", "program": "our DFT code", "energy_above_hull_meV_per_atom": 23, "magnetic_order": "none"}, "run_times": {"this_property": ["Our DFT code, r²SCAN single point with Bader charges (12 atoms, 486 k-points): 70 s on 4 vCPUs (Intel Xeon)."]}}